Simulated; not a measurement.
{"formula": "CaLaFeWO6", "space_group": "P1", "property": "orbital make-up of the electronic states", "method": {"name": "r²SCAN+U (U = 2.5 eV on Fe and 3 eV on W), with Löwdin's projections of the states", "program": "our DFT code", "known_error": "In our tests on eleven compounds of Cr to Ni, VASP's U, which acts on other orbitals than our DFT code's, gave the d states 1 to 9 points more of the valence edge, in one made the lowest empty state another band's, and moved the d states' centre up by up to 0.4 eV and the anion's p down by up to 0.6 in the five where those were compared, while another choice of orbitals often changes a share by 10 to 60% of itself."}, "notes": ["Our DFT code projects the states on free atoms' orbitals, made orthogonal by Löwdin's method, and our own script averages over energy, so counts and shares are approximate.", "A shell's centre is the mean energy of the middle 80% of its filled states, over all its element's atoms, and its marks are the means around their 10% and 90% points. Its count includes its share of the bonds, so a formally empty shell has one too.", "What a shell has below the lowest energy that is counted, as in the 2s bands of N, O and F, is left out, so its count can be short.", "Energies are from the valence-band top, and states are counted down to −12 eV. A shell may have gaps between its marks, so its centre is a mean and needn't be a level. Weight in a distant band can pull a mark far out, and the centre too.", "The U lowers the filled states of the shell that it acts on and raises the empty ones, so these figures depend on its size.", "The shares of the highest filled and the lowest empty state are means over any states that are degenerate with them. Those within 0.3 eV can differ, since a flatter band nearby can outweigh that state.", "The rest of the states lies in shells that aren't named, such as most elements' outer s, or in no orbital, as between the atoms. Most metals' empty p shells aren't projected on, so their neighbours' counts and shares take in part of that weight.", "The empty d shell of Ca is projected on for the shares, and not for the counts.", "The d shells of Ca and La are wide enough to take in part of the neighbours' states, so their weight in the filled states can be too high.", "The f shell of La is empty in the free atom, so its count is mixed in from other states, and its weight in the filled states depends much on the projection.", "r²SCAN puts the empty f levels of La too low, so their share of the lowest empty states can be too high.", "These states are calculated without spin–orbit coupling, which would split W 5d.", "The remaining notes are on the crystal's structure and ground state.", "The gap in r²SCAN+U may be too narrow, but a U on Mo or W can also open a gap in a crystal that is really a metal.", "The magnetic orders were compared without spin–orbit coupling, which is strong on W, and can change which is lowest.", "r²SCAN+U can choose the wrong magnetic order, or give one to a crystal that really has none."], "caution": "The crystal's structure or ground state is in some doubt; see the notes after the results.", "structure": {"cell": {"a": 5.549, "b": 5.737, "c": 7.852, "alpha": 90.44, "beta": 90.44, "gamma": 91.84}, "sites": [["Ca", "1a", 0, 0, 0], ["Ca", "1a", 0.49, 0.3884, 0.4944], ["La", "1a", 0.4642, 0.4913, 0], ["La", "1a", 0.9483, 0.8971, 0.5006], ["Fe", "1a", 0.4726, 0.9445, 0.2471], ["Fe", "1a", 0.9724, 0.4453, 0.7486], ["W", "1a", 0.4714, 0.9479, 0.7497], ["W", "1a", 0.9774, 0.4418, 0.2506], ["O", "1a", 0.075, 0.4695, 0.4825], ["O", "1a", 0.1733, 0.7361, 0.1956], ["O", "1a", 0.1773, 0.746, 0.7977], ["O", "1a", 0.2634, 0.2462, 0.2027], ["O", "1a", 0.2739, 0.2251, 0.8046], ["O", "1a", 0.3798, 0.976, 0.5147], ["O", "1a", 0.5777, 0.9226, 0.9803], ["O", "1a", 0.6605, 0.6621, 0.6915], ["O", "1a", 0.6871, 0.6338, 0.2955], ["O", "1a", 0.7604, 0.1574, 0.6978], ["O", "1a", 0.7728, 0.1528, 0.2983], ["O", "1a", 0.8877, 0.4112, 0.0148]], "relaxed_in": "r²SCAN+U (U = 2.5 eV on Fe and 3 eV on W)", "starting_structure": "a calculated one from the Materials Project"}, "values": {"filled_shells": {"La 5d": {"electrons_per_atom": 1.2, "centre_eV": -5.06, "lower_mark_eV": -6.9, "upper_mark_eV": -3.1}, "La 4f": {"electrons_per_atom": 0.2, "centre_eV": -3.91, "lower_mark_eV": -6.1, "upper_mark_eV": -1.8}, "Fe 3d": {"electrons_per_atom": 6.2, "centre_eV": -3.96, "lower_mark_eV": -6.6, "upper_mark_eV": -0.9}, "W 5d": {"electrons_per_atom": 3.2, "centre_eV": -5.48, "lower_mark_eV": -7.1, "upper_mark_eV": -0.6}, "O 2p": {"electrons_per_atom": 5.0, "centre_eV": -4.52, "lower_mark_eV": -6.8, "upper_mark_eV": -2.7}}, "shares_within_0.3_eV_of_the_valence_band_top_percent": {"W 5d": 45, "O 2p": 39, "Fe 3d": 8, "La 5d": 2, "La 4f": 1, "Ca 3d": 1, "the rest": 3}, "shares_within_0.3_eV_of_the_conduction_band_bottom_percent": {"W 5d": 60, "O 2p": 20, "Fe 3d": 6, "La 5d": 4, "La 4f": 4, "Ca 3d": 2, "the rest": 4}, "shares_of_the_highest_filled_state_percent": {"W 5d": 43, "O 2p": 38, "Fe 3d": 13, "La 4f": 1, "La 5d": 1, "Ca 3d": 1, "the rest": 2}, "shares_of_the_lowest_empty_state_percent": {"W 5d": 60, "O 2p": 14, "Fe 3d": 12, "La 5d": 6, "Ca 3d": 3, "La 4f": 2, "the rest": 3}}, "ground_state": {"method": "r²SCAN+U", "program": "our DFT code", "energy_above_hull_meV_per_atom": 51, "magnetic_order": "ferrimagnetic"}, "notes_on_the_results": {"notes": ["The remaining notes are on the crystal's structure and ground state.", "The lowest calculated mixture of competing phases rests on the fitted energy of Fe, with which that metal's compounds are usually off by 0.1 eV for each of its atoms, and seldom by over 0.3. Alloys and other metal-rich compounds of Fe are left out in r²SCAN+U, and one of them might lower the mixture.", "Its opposed Fe and W moments are equal, as in an antiferromagnet, and it counts as ferrimagnetic only because no symmetry relates their sites.", "The electrons with a U may settle in several states, and this is the lowest that a search found in this cell."]}, "run_times": {"this_property": ["Our DFT code, r²SCAN+U single point with density of states, 2 runs (20 atoms, 100 k-points, 700-point k-mesh for the density of states, spin-polarised): 5.8 to 6.1 min each on 16 vCPUs (AMD EPYC).", "Of these, the runs added for the analysis of the shells (methods run: r²SCAN+U) used 92 vCPU-minutes.", "Of these, the runs added for the analysis of the band edges (methods run: r²SCAN+U) used 97 vCPU-minutes.", "A calculation may also rest on runs that weren't added for it."]}}